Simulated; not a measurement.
{"formula": "Ca2ReN3", "space_group": "C2/c", "property": "Bader charges", "method": {"name": "r²SCAN, with Bader's analysis of the density", "program": "our DFT code", "known_error": "In our tests on over 100 crystals, our DFT code's and VASP's mean charges of an element differed by 0.01 e in the median, and by about 0.3 e at most, in perchlorates, where our DFT code's match a calculation with all the electrons."}, "notes": ["A Bader charge is not an oxidation state: in a salt it's usually smaller, and in an alloy it also counts how the atoms share the space.", "Our own script averages the atoms' charges, and gives any maximum of the density on a bond between two like atoms of a non-metal or metalloid to those atoms.", "Electrons between the atoms, as in an electride, count as an atom's unless the density has a maximum there.", "The values leave out spin–orbit coupling."], "caution": "The crystal's structure or ground state is in some doubt; see the notes after the results.", "structure": {"cell": {"a": 5.273, "b": 10.743, "c": 11.978, "beta": 96.82}, "sites": [["Ca", "8f", 0.2177, 0.2021, 0.3609], ["Ca", "8f", 0.238, 0.1117, 0.9226], ["Re", "8f", 0.2081, 0.4932, 0.8302], ["N", "4e", 0, 0.009, 0.25], ["N", "4e", 0, 0.3655, 0.25], ["N", "8f", 0.1916, 0.3305, 0.8775], ["N", "8f", 0.2402, 0.4105, 0.459]], "relaxed_in": "r²SCAN", "starting_structure": "a calculated one from the Alexandria database"}, "values": {"mean_charges_e": {"Ca": 1.48, "Re": 1.62, "N": -1.52}, "mean_basin_volumes_Å3": {"Ca": 12.2, "Re": 14.0, "N": 15.3}}, "ground_state": {"method": "r²SCAN", "program": "our DFT code", "energy_above_hull_meV_per_atom": 0, "magnetic_order": "none"}, "notes_on_the_results": {"notes": ["The remaining notes are on the crystal's structure and ground state.", "The ground state's bands, in r²SCAN, touch or overlap only slightly, and that functional can close a real gap."]}, "run_times": {"this_property": ["Our DFT code, r²SCAN single point with Bader charges (24 atoms, 320 k-points): 15 s on 16 vCPUs (AMD EPYC)."]}}